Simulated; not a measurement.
{"formula": "ZrMn2", "space_group": "P6_3/mmc", "property": "Bader charges", "method": {"name": "r²SCAN, with Bader's analysis of the density", "program": "our DFT code", "known_error": "In our tests on over 100 crystals, our DFT code's and VASP's mean charges of an element differed by 0.01 e in the median, and by about 0.3 e at most, in perchlorates, where our DFT code's match a calculation with all the electrons."}, "notes": ["A Bader charge is not an oxidation state: in a salt it's usually smaller, and in an alloy it also counts how the atoms share the space.", "Our own script averages the atoms' charges, and gives any maximum of the density on a bond between two like atoms of a non-metal or metalloid to those atoms.", "Electrons between the atoms, as in an electride, count as an atom's unless the density has a maximum there.", "The remaining notes are on the crystal's structure and ground state.", "A non-collinear magnetic order, of which none was calculated, may be lower.", "r²SCAN can give a metal moments that are too large, or that the real one lacks, and can choose the wrong order.", "r²SCAN's large moments on Mn made several metals' volumes over 5% too large in our tests."], "caution": "The crystal's structure or ground state is in some doubt; see the notes after the results.", "structure": {"cell": {"a": 5.241, "c": 8.384}, "sites": [["Zr", "4f", "1/3", "2/3", 0.069], ["Mn", "2a", 0, 0, 0], ["Mn", "6h", 0.8294, 0.6588, 0.25]], "relaxed_in": "r²SCAN", "starting_structure": "a calculated one from the Materials Project"}, "values": {"mean_charges_e": {"Zr": 1.13, "Mn": -0.57}, "mean_basin_volumes_Å3": {"Zr": 16.2, "Mn": 16.8}}, "ground_state": {"method": "r²SCAN", "program": "our DFT code", "energy_above_hull_meV_per_atom": 0, "magnetic_order": "antiferromagnetic"}, "notes_on_the_results": {"notes": ["The remaining notes are on the crystal's structure and ground state.", "In its magnetic order, a distortion strains the crystal by up to 1.3% and shifts atoms by up to 0.08 Å, which is averaged out in the structure that is given."]}, "run_times": {"this_property": ["Our DFT code, r²SCAN single point with Bader charges (24 atoms, 224 k-points, spin-polarised): 93 s on 16 vCPUs (AMD EPYC)."]}}